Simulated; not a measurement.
{"material": "amorphous Ge₃₉Te₄₀Se₂₁", "family": "selector and phase-change alloys", "design": {"base": "Ge", "second": "Te", "second_percent": 40, "third": "Se", "third_percent": 21, "fourth": null, "fourth_percent": 0}, "nominal_atomic_percent": {"Ge": 39.0, "Se": 21.0, "Te": 40.0}, "method": "One cell of this glass, which learned potentials quenched from the melt and DFT then relaxed. One cell's values scatter about the glass's. The melts were cooled under a load, which was chosen to bring six trial glasses near their measured densities. So fast a quench leaves more disorder than a real glass has, and the composition may really crystallise or unmix. The cells were relaxed in r²SCAN+rVV10 at one k-point, without spin, first by VASP and then more tightly by our DFT code, which moved this cell's atoms by up to 0.31 Å. The density, the neighbours, the spectrum and HSE06's levels are our DFT code's, of the cells as it left them. The moduli, the formation energy and any dielectric constant are VASP's, of the cells as VASP had left them. A cell counts as relaxed if no force is over 0.15 eV/Å. A learned potential proposes how the ions follow a strain or a field, and directions in which it slides are pinned. That can leave one cell's modulus a fifth too high. The moduli are Voigt's averages, an upper bound. Neighbours are counted within 0.4 Å of the sum of their covalent radii but not across four-membered rings, and their means are over the atoms. The mean bond length averages each kind of bond's median. The formation energy is from the elements' crystals and molecules, whose runs had their own cutoff and k-meshes, with no correction. The electrons' responses are plain r²SCAN's. The spectrum is our DFT code's, of independent electrons on a 2×2×2 mesh, with the empty bands raised by HSE06's shift. Tauc's line is fitted where α is 100,000 to 400,000 per cm. The index is at 1550 nm, from that spectrum alone. The index leaves out the defects' absorption, below the Tauc gap or under 0.25 eV in r²SCAN. A nearly gapless cell's index can be a fifth from the others'. In plain r²SCAN this cell's gap is 0.36 eV at Γ, but 0.20 eV on the spectrum's mesh, so a gap at Γ overstates its band gap.", "check_against_measurements": {"summary": "Against measurements on chalcogenide films and glasses, this method's mean error, and its root-mean-square error in a change, were: density 3% low and 4% (32 cases, and 1 with no value); Young's modulus 14% low and 20% (32 cases); index 7% high and 11% (18 cases); dielectric constant κ 4% high and 24% (8 cases, and 2 with no value); Tauc gap 22% low and 29% (27 cases). Over amorphous materials of all sorts, they were 1% high and 2% for 50 bond lengths, and 1% high and 13% for 53 coordination numbers. Between like materials the Tauc gap did no better than predicting no change. There were too few cases to judge dielectric constant κ. No formation energy or thermal conductivity was compared. The check didn't have our DFT code's relaxation, spectra and levels, so the errors with those are untested.", "properties": {"density": {"bar": "met", "least_change_taken_as_resolved": "10%"}, "Young's modulus": {"bar": "missed, with an error in a change of 20%, against a bar of 13% and 44% for predicting no change", "least_change_taken_as_resolved": "22%"}, "refractive index": {"bar": "missed, with an error in a change of 11%, against a bar of 3.5% and 22% for predicting no change", "least_change_taken_as_resolved": "13%"}, "mean bond length": {"bar": "missed, with an error in a change of 2.7% among films, against a bar of 2% and 22% for predicting no change", "least_change_taken_as_resolved": "4%"}, "mean coordination number": {"bar": "missed, with an error in a change of 13% (15% among films), against a bar of 10% and 69% for predicting no change", "least_change_taken_as_resolved": "17%"}}, "failed": {"Tauc gap, between like materials": "an error in a change of 29%, against a bar of 9% and 24% for predicting no change"}}, "atoms_in_the_cell": {"Ge": 39, "Se": 21, "Te": 40}, "density_g_per_cm3": 5.085, "youngs_modulus_gpa": null, "mean_coordination": 2.8, "mean_bond_length_angstrom": 2.585, "formation_energy_ev_per_atom": -0.017, "refractive_index": 3.993, "tauc_gap_ev": 0.497, "bulk_modulus_gpa": null, "shear_modulus_gpa": null, "hse06_gap_between_levels_at_gamma_ev": 0.555, "failures": ["It gave no response to a field. As VASP had left it, its gap in r²SCAN is under 0.25 eV, which is too narrow for a finite field."], "structure_from_the_learned_potential": {"cubic_cell_side_angstrom": 14.515, "positions_angstrom": {"Ge": [[5.991, 9.765, 11.651], [6.17, 5.953, 8.118], [8.623, 13.186, 2.927], [11.292, 5.822, 11.734], [0.974, 13.751, 7.779], [0.054, 2.385, 0.988], [10.453, 9.341, 11.373], [6.234, 11.278, 5.748], [12.394, 12.647, 11.637], [3.218, 9.266, 0.196], [9.176, 9.422, 3.504], [5.518, 3.162, 10.455], [7.753, 2.809, 2.105], [14.065, 9.578, 10.184], [14.333, 12.345, 6.055], [8.363, 13.546, 13.514], [10.398, 11.828, 8.743], [10.684, 1.784, 13.185], [6.033, 12.5, 8.967], [3.006, 4.715, 1.53], [3.888, 12.482, 7.817], [1.108, 11.069, 2.504], [2.536, 2.302, 1.304], [4.85, 6.389, 10.118], [0.474, 4.564, 4.034], [0.391, 5.646, 13.308], [5.798, 1.281, 1.472], [14.082, 8.41, 4.509], [11.193, 0.655, 0.883], [0.922, 11.745, 13.838], [11.291, 5.022, 7.997], [2.735, 5.118, 9.952], [11.615, 7.364, 1.632], [13.195, 1.671, 6.452], [3.909, 13.509, 4.29], [10.734, 5.335, 3.023], [6.896, 6.116, 4.585], [14.411, 6.149, 8.57], [13.705, 9.936, 6.398]], "Se": [[13.834, 11.014, 0.933], [4.485, 8.719, 10.117], [7.036, 0.119, 8.602], [0.876, 12.939, 3.997], [8.342, 1.594, 13.863], [2.575, 6.112, 14.158], [5.367, 4.765, 1.24], [2.65, 5.521, 3.784], [12.344, 9.143, 3.096], [13.939, 4.514, 1.903], [3.112, 2.895, 10.731], [1.053, 6.517, 11.061], [13.415, 0.516, 1.826], [1.98, 5.146, 7.74], [5.433, 7.084, 6.182], [9.949, 11.231, 4.91], [3.88, 10.851, 6.094], [0.712, 9.104, 7.976], [7.312, 10.787, 7.85], [12.094, 10.514, 12.722], [2.126, 12.4, 9.381]], "Te": [[13.395, 6.06, 5.48], [10.409, 12.694, 0.688], [2.033, 9.946, 12.376], [9.535, 8.867, 0.903], [7.272, 3.566, 4.696], [7.035, 1.086, 11.041], [1.86, 8.7, 3.318], [8.775, 5.148, 1.044], [8.429, 7.021, 8.797], [9.309, 7.448, 12.678], [11.844, 8.048, 9.546], [8.357, 10.852, 11.096], [6.57, 9.961, 3.516], [13.178, 7.531, 13.912], [14.122, 1.247, 8.849], [5.823, 8.953, 14.067], [10.114, 13.988, 7.195], [9.726, 1.255, 3.063], [4.007, 1.689, 3.427], [9.387, 4.66, 9.883], [3.255, 0.232, 6.703], [14.227, 3.074, 12.981], [11.059, 4.281, 14.165], [6.557, 13.823, 5.242], [11.03, 9.734, 6.832], [5.771, 7.029, 2.424], [10.292, 14.003, 11.157], [2.972, 12.136, 0.983], [6.453, 13.287, 1.3], [4.2, 1.679, 13.926], [9.385, 7.028, 4.811], [12.255, 13.88, 5.374], [0.817, 2.201, 5.005], [13.081, 11.983, 9.21], [0.011, 13.846, 12.56], [13.05, 3.97, 9.694], [5.273, 12.271, 11.46], [11.059, 3.054, 6.175], [6.018, 3.398, 7.873], [6.161, 5.19, 11.97]]}}, "structure_relaxed_by_dft": {"cubic_cell_side_angstrom": 14.633, "positions_angstrom": {"Ge": [[6.331, 9.662, 11.561], [6.104, 5.996, 8.164], [8.718, 13.093, 2.9], [11.364, 6.044, 11.749], [0.983, 13.859, 7.854], [0.071, 2.333, 1.067], [10.609, 9.632, 11.475], [6.235, 11.311, 5.822], [12.559, 12.74, 11.72], [3.434, 9.67, 0.288], [9.176, 9.508, 3.531], [5.524, 3.145, 10.481], [7.909, 2.79, 1.984], [14.272, 9.779, 10.153], [14.412, 12.428, 6.167], [8.338, 13.682, 13.713], [10.439, 11.799, 8.615], [10.758, 1.798, 13.383], [6.073, 12.55, 9.078], [3.065, 4.623, 1.554], [3.927, 12.559, 7.899], [1.088, 11.247, 2.469], [2.56, 2.213, 1.395], [4.779, 6.429, 10.189], [0.497, 4.634, 4.02], [0.387, 5.601, 13.533], [5.899, 1.146, 1.621], [14.343, 8.53, 4.361], [11.262, 0.709, 0.992], [0.854, 11.885, 13.949], [11.575, 5.121, 8.027], [2.717, 5.083, 10.094], [11.692, 7.5, 1.649], [13.33, 1.73, 6.486], [3.93, 13.625, 4.374], [10.676, 5.418, 2.894], [6.895, 6.126, 4.539], [14.358, 6.12, 8.963], [13.881, 9.986, 6.317]], "Se": [[13.871, 11.269, 0.97], [4.301, 8.695, 10.451], [7.093, 0.071, 8.766], [0.899, 12.981, 4.107], [8.41, 1.617, 14.06], [2.581, 6.048, 14.345], [5.43, 4.698, 1.242], [2.693, 5.533, 3.747], [12.46, 9.268, 3.101], [13.958, 4.428, 1.968], [3.127, 2.863, 10.834], [1.05, 6.463, 11.281], [13.528, 0.43, 1.816], [1.775, 5.161, 7.957], [5.441, 7.091, 6.166], [10.029, 11.261, 4.952], [3.872, 10.933, 6.157], [0.667, 9.134, 7.97], [7.304, 10.815, 7.928], [12.314, 10.661, 12.862], [2.159, 12.491, 9.457]], "Te": [[13.599, 6.212, 5.392], [10.474, 12.858, 0.632], [2.001, 9.949, 12.672], [9.637, 9.111, 0.975], [7.376, 3.624, 4.707], [7.045, 1.101, 11.144], [1.955, 8.819, 2.939], [8.854, 5.397, 0.861], [8.375, 7.133, 8.756], [9.433, 7.722, 12.732], [11.991, 8.295, 9.652], [8.689, 11.378, 11.359], [6.564, 9.928, 3.617], [13.344, 7.561, 14.093], [14.209, 1.266, 8.919], [5.921, 9.232, 14.156], [10.284, 14.121, 7.211], [9.708, 1.062, 3.18], [4.03, 1.684, 3.528], [9.54, 4.882, 9.812], [3.292, 0.202, 6.786], [14.388, 3.042, 13.176], [11.078, 4.394, 14.157], [6.593, 13.845, 5.268], [11.197, 9.77, 6.826], [5.88, 7.023, 2.292], [10.36, 14.079, 11.472], [2.86, 12.5, 0.949], [6.525, 13.223, 1.302], [4.233, 1.489, 14.173], [9.405, 7.093, 4.739], [12.364, 14.015, 5.407], [0.891, 2.343, 5.148], [13.106, 12.09, 9.245], [0.079, 13.956, 12.543], [13.019, 3.892, 9.941], [5.252, 12.122, 11.476], [11.203, 3.138, 6.199], [6.099, 3.421, 7.92], [6.242, 5.192, 11.928]]}}, "structure_as_vasp_had_left_it": {"cubic_cell_side_angstrom": 14.638, "positions_angstrom": {"Ge": [[6.213, 9.79, 11.688], [6.163, 5.984, 8.158], [8.741, 13.117, 2.868], [11.412, 5.971, 11.835], [0.954, 13.869, 7.867], [0.064, 2.386, 1.007], [10.574, 9.531, 11.476], [6.223, 11.357, 5.806], [12.544, 12.749, 11.727], [3.375, 9.446, 0.301], [9.192, 9.498, 3.574], [5.479, 3.182, 10.477], [7.946, 2.711, 1.978], [14.265, 9.743, 10.227], [14.387, 12.418, 6.19], [8.427, 13.701, 13.642], [10.47, 11.909, 8.754], [10.86, 1.802, 13.37], [6.051, 12.592, 9.062], [3.071, 4.679, 1.518], [3.906, 12.597, 7.881], [1.067, 11.202, 2.527], [2.544, 2.27, 1.336], [4.847, 6.471, 10.167], [0.498, 4.615, 4.018], [0.421, 5.668, 13.438], [5.853, 1.162, 1.535], [14.249, 8.513, 4.45], [11.336, 0.718, 0.989], [0.892, 11.831, 13.984], [11.524, 5.108, 8.065], [2.731, 5.219, 10.036], [11.696, 7.484, 1.641], [13.329, 1.706, 6.485], [3.899, 13.677, 4.35], [10.737, 5.402, 2.972], [6.919, 6.122, 4.556], [14.435, 6.215, 8.675], [13.815, 9.978, 6.394]], "Se": [[13.897, 11.192, 0.974], [4.495, 8.794, 10.281], [7.074, 0.112, 8.797], [0.84, 12.979, 4.109], [8.495, 1.61, 14.045], [2.599, 6.151, 14.343], [5.441, 4.73, 1.259], [2.693, 5.529, 3.746], [12.414, 9.26, 3.134], [13.95, 4.458, 1.971], [3.067, 2.986, 10.793], [1.046, 6.572, 11.179], [13.606, 0.459, 1.812], [1.943, 5.314, 7.833], [5.481, 7.104, 6.182], [10.026, 11.228, 5.045], [3.86, 10.959, 6.151], [0.662, 9.132, 8.011], [7.321, 10.898, 7.909], [12.252, 10.651, 12.843], [2.16, 12.512, 9.468]], "Te": [[13.577, 6.154, 5.446], [10.535, 12.874, 0.611], [2.018, 9.915, 12.667], [9.608, 9.074, 1.005], [7.336, 3.601, 4.669], [6.991, 1.136, 11.175], [1.883, 8.785, 3.13], [8.852, 5.279, 0.986], [8.45, 7.062, 8.792], [9.446, 7.626, 12.781], [12.013, 8.227, 9.668], [8.537, 11.159, 11.272], [6.574, 9.945, 3.615], [13.317, 7.569, 14.051], [14.188, 1.269, 8.943], [5.914, 9.055, 14.152], [10.27, 14.158, 7.231], [9.789, 1.071, 3.201], [4.008, 1.725, 3.48], [9.538, 4.782, 9.886], [3.266, 0.239, 6.784], [14.32, 3.082, 13.12], [11.131, 4.383, 14.247], [6.568, 13.893, 5.234], [11.135, 9.746, 6.947], [5.834, 7.051, 2.355], [10.395, 14.084, 11.33], [2.901, 12.355, 1.008], [6.56, 13.263, 1.24], [4.164, 1.478, 14.101], [9.417, 7.076, 4.789], [12.326, 13.979, 5.404], [0.912, 2.351, 5.187], [13.162, 12.073, 9.276], [0.079, 13.914, 12.618], [13.167, 3.99, 9.865], [5.204, 12.227, 11.496], [11.227, 3.155, 6.18], [6.091, 3.412, 7.913], [6.23, 5.213, 11.948]]}}, "notes_on_the_results": {"why_null": "Values of youngs_modulus_gpa, bulk_modulus_gpa and shear_modulus_gpa that aren't known to be sound are left out."}, "run_times": ["melt and quench on a learned NEP in LAMMPS, and an anneal on PET-MAD-S 1.6, 6 runs (100 atoms): 1,158 to 1,199 s each on 4 vCPUs (AMD EPYC).", "r²SCAN+rVV10 relaxation in our DFT code, 6 runs (100 atoms): 80 to 211 s each on 8 vCPUs (AMD EPYC, Intel Xeon).", "r²SCAN optical spectrum and HSE06 levels in our DFT code, 6 runs (100 atoms): 137 to 201 s each on 16 vCPUs (AMD EPYC)."]}